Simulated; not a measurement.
{"formula": "CsAgPbF6", "space_group": "P312", "property": "electric field gradients and quadrupole couplings", "method": {"name": "r²SCAN", "program": "dft", "known_error": "In our tests on 74 crystals, 83 quadrupole couplings of various elements lay typically 10% from the measured ones, and within 25% four times in five, though small ones can be far off."}, "notes": ["The gradients are for atoms at rest. Vzz is the tensor's principal value of largest size. A coupling is the size of eQVzz/h, for the isotope's tabulated quadrupole moment Q (Stone, IAEA, INDC(NDS)-0833, 2021).", "Spin–orbit coupling is left out, which can move the gradients at and beside Pb. In our tests it moved some heavy elements' by next to nothing, and Bi's in Bi₂Se₃ by over half.", "We haven't compared a gradient at Pb with measurement, so the known error doesn't cover it.", "The remaining notes are on the crystal's structure and ground state.", "r²SCAN puts Cu's and Ag's filled d levels too high, so such a compound's gap is typically 1 to 2 eV too narrow, and can close."], "values": {"sites": {"Cs": {"Vzz_1e21_V_per_m2": -3.18, "asymmetry": 0.0, "Vzz_axis": "along c", "isotope": "133Cs", "quadrupole_coupling_size_MHz": 0.263, "highest_NQR_line_MHz": 0.056}, "Ag": {"Vzz_1e21_V_per_m2": 3.93, "asymmetry": 0.0}, "Pb": {"Vzz_1e21_V_per_m2": 2.3, "asymmetry": 0.0}, "F": {"Vzz_1e21_V_per_m2": 12.4, "asymmetry": 0.28}}}, "structure": {"cell": {"a": 6.154, "c": 6.184}, "sites": [["Cs", "1a", 0, 0, 0], ["Ag", "1d", "1/3", "2/3", 0.5], ["Pb", "1f", "2/3", "1/3", 0.5], ["F", "6l", 0.3984, 0.0453, 0.6909]], "relaxed_in": "r²SCAN", "starting_structure": "a calculated one from the Alexandria database"}, "ground_state": {"method": "r²SCAN", "program": "dft", "energy_above_hull_meV_per_atom": 42, "magnetic_order": "none"}, "notes_on_the_results": {"notes": ["The remaining notes are on the crystal's structure and ground state.", "The crystal's relaxation began in space group C2 with 9 atoms in the primitive cell, and ended within 0.03 Å of the higher symmetry of space group P312."]}, "run_times": {"this_property": ["r²SCAN single point with electric field gradients (9 atoms, 180 k-points): 32 s on 4 vCPUs (Intel Xeon)."]}}